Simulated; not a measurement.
{"formula": "CrB", "space_group": "Cmcm", "property": "electron–phonon coupling and superconductivity", "method": {"name": "An attempt at harmonic phonons and their coupling to the electrons by linear response in r²SCAN, without spin–orbit coupling, and then at the isotropic Eliashberg equations, with an assumed μ* of 0.13, the conventional value (arXiv:cond-mat/9604124), which we take at the phonons' root mean square energy", "program": "dft", "known_error": "In our tests on 39 superconductors it gave 0.3 to 5.5 times the measured transition temperature, and typically 1.3 times, on 20 its λ was typically 1.5 times the value inferred from experiment, and a few metals that hardly superconduct, or don't, got transitions of up to 12 K."}, "notes": ["Spin fluctuations are left out, and if they are strong here they would lower the transition, or remove it.", "In our test, V and two compounds of Ni got three to five times their measured transitions, and other crystals that are rich in V, Cr or Ni may too.", "The remaining notes are on the crystal's structure and ground state.", "A real form can lie above another if it is made at high pressure or temperature. DFT can also misrank two forms, as r²SCAN puts rutile above anatase, and hcp Co above bcc.", "r²SCAN puts the magnetic metals Cr, Fe and Co too low in energy beside many of their compounds, so one that has been made can seem unstable, most of all where that element is among its competing phases."], "caution": "Some of these results are doubtful; see the notes after them.", "values": {"electron_phonon_coupling_lambda": null, "superconducting_temperature_K": null}, "structure": {"cell": {"a": 2.905, "b": 7.815, "c": 2.912}, "sites": [["Cr", "4c", 0, 0.1453, 0.25], ["B", "4c", 0, 0.4351, 0.25]], "relaxed_in": "r²SCAN", "starting_structure": "a measured one from the Crystallography Open Database"}, "ground_state": {"method": "r²SCAN", "program": "dft", "energy_above_hull_meV_per_atom": 7, "magnetic_order": "antiferromagnetic"}, "notes_on_the_results": {"notes": ["No value is given. The ground state has moments, which a run in PBEsol didn't keep, and this calculation is of the crystal without them.", "The run's numbers follow all the same. They may be far off.", "The DFT code relaxed the crystal again in r²SCAN, where its volume is 0.7% smaller. Linear response gave its harmonic phonons and their coupling to the electrons, on a mesh that stands for a supercell 12 Å wide. The electrons' smearing of 0.4 eV, with which the phonons were calculated, can hide a weak charge-density wave. For the sums over the Fermi surface, the phonons and their coupling were interpolated onto a much denser mesh.", "Coupling: λ = 0.42, with 0.62 states per eV per atom at r²SCAN's Fermi level. The phonons that couple have a logarithmic mean of 37.5 meV and a root mean square of 43.9 meV, so λ⟨ω²⟩ = 812 meV². That product goes inversely as the mass of the atoms that move, so it weighs light atoms most, and compares the strength of scattering only between crystals of like masses. The highest phonon is 107.5 meV.", "Phonons under 35.3 meV give half of λ. By wavevector, the 41% of the zone that couples most strongly gives half. The three lowest of the 12 branches give 49%. By the atoms that move, Cr gives 0.35 and B gives 0.07.", "Transition: the isotropic Eliashberg equations give 1.0 K with an assumed repulsion of μ* = 0.13 at the phonons' root mean square energy, 2.2 K with 0.10 and 0.39 K with 0.16. McMillan's formula gives 1.2 K, and Allen and Dynes's 1.2 K.", "The anisotropic equations, which let the gap vary over the Fermi surface as it can in a clean crystal, and follow the density of states away from the Fermi level, give 1.4 K. At a quarter of that temperature, the middle 90% of the states at the Fermi level have gaps of 0.13 to 0.29 meV, a spread of 83% of their mean.", "The coupling makes the electrons 1 + λ = 1.42 times as heavy, and with that their heat capacity over the temperature is γ = 4.15 mJ/(mol K²) per formula unit. The bands alone give a plasma energy of E = 5.4 eV and a Fermi speed of v = 0.39 × 10⁶ m/s, in the mean over directions. Without defects, the London penetration depth is then ħc√(1 + λ)/E = 43 nm. Mitrović's fit gives a superconducting gap of Δ = 0.158 meV for the isotropic transition, and so a coherence length of ħv/(πΔ(1 + λ)) = 361 nm.", "With an eighth of the points on the mesh for the Fermi surface, λ comes out 2% lower, and the transition 0.1 K lower. The full mesh's density of states is within 3% of the converged one. The phonons' own mesh wasn't refined. At q = (0, 0, 0.5), q = (0, 1, 0.5) and q = (0.5, 0.5, 0) in the reciprocal axes of the cell that is given, where a distortion would double the primitive cell, the phonons are merely interpolated, so an instability there could be missed.", "The remaining notes are on the crystal's structure and ground state.", "The crystal lies 7 meV per atom above another structure of this formula, one from the Materials Project in space group I4_1/amd.", "DFT often gives a metal weak moments that the real one lacks, so this one's may not be real."]}, "run_times": {"this_property": ["r²SCAN single point (4 atoms, 270 k-points): 5 s on 4 vCPUs (AMD EPYC).", "r²SCAN relaxation (4 atoms, 1,200 k-points, 9 steps): 13 s on 4 vCPUs (AMD EPYC).", "r²SCAN relaxation (4 atoms, 6,912 k-points, 4 steps): 11 s on 16 vCPUs (AMD EPYC).", "r²SCAN DFPT electron–phonon coupling with its ground state, Boltzmann resistivity and Eliashberg equations (4 atoms, 972 k-points, 36-point q-mesh, 18,432-point fine k- and q-mesh): 42 min on 16 vCPUs (AMD EPYC).", "Together these used 11 vCPU-hours."]}}